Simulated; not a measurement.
{"material": "ZrO2 with Ge on 6.25% of the cation sites, as a (001) film at +2% biaxial strain", "series": ["Fluorite oxides with 2 Ge on cation sites, in a cell of 32 formula units, as a (001) film at +2% strain: the host changes", "ZrO2 with 2 X on cation sites, in a cell of 32 formula units, as a (001) film at +2% strain: the element X changes", "ZrO2 with 2 Ge on cation sites, in a cell of 32 formula units, as a (001) film: the strain changes", "ZrO2 with n Ge on cation sites, in a cell of 32 formula units, as a (001) film at +2% strain: the number n changes"], "method": "Plane-wave PAW DFT in our DFT code, with static nuclei, in a neutral periodic cell of 32 formula units, Zr30Ge2O64. Structures were searched with the learned potential PET-MAD, which also proposed the steps, and relaxed on r²SCAN+rVV10's forces at the k-point (¼, ¼, ¼). Values in r²SCAN, PBEsol and LDA are each relaxed again in that functional, on its own lattice, and HSE06's are single points on the r²SCAN+rVV10 structures. Energies, gaps and charges are taken on four k-points that include Γ, after a search for lower electronic states, which also tries spin in the main method, and in the others if the gap is narrow. A gap is between the last filled and the first empty level there, a defect's included. The smooth cutoff is centred at 570 eV, or 510 eV in HSE06. The film is a bulk cell with no surfaces, whose plane is held at this strain from the same composition's stress-free polar phase (positive is tensile). It can stretch and shear out of that plane. The polar phase's long axis is a, its polar and spacer layers alternate along b, and its polar axis is c. Space groups are those of the pure oxides. Each phase was tested for a plateau by relaxing its atoms further, towards 0.001 eV/Å, and then its cell if they moved, and any fall of over 0.5 meV per formula unit was kept. The cations are in one fixed quasi-random arrangement. Coordinations are Hoppe's effective ones, with their weighted bond lengths. The search for the tetragonal phase leans against forms in which Hf and Zr lose their eighth bond, and of two searches for a sevenfold phase, one that keeps it whole is preferred to one that half collapses. Each rival phase is clamped to the same plane, in the lowest of the orientations that fit it best. The polar phase has the film's named orientation, and is listed again in its own lowest one, which is the fair match for its rivals. Lattices are in the first one's axes. The orientations that are tried follow the pure phase's shape and symmetry, so with dopants or vacancies an untried one can lie lower. The other methods keep the main one's orientations, which needn't be their lowest, as the functionals differ in how far they favour a denser one. A phase that wasn't found may last in an orientation that fits less well. Two cells' levels are lined up by the mean electrostatic potential at their O atoms. There is no vibrational, surface or interface energy.", "known_errors": ["The checks against measurements give mean differences, for r²SCAN+rVV10 unless another method is named. Our marks were set beforehand. A value's is in brackets, and changes between compositions or stresses have to be within 50% of their size, with 80% going the right way.", "The polar phase's lattice constants, against measured ones of HfO2 with Ce, Y or Zr and of ZrO2: 0.6% off on 16 values (mark 1%). This met our marks.", "The HSE06 gap, against a film of Hf0.5Zr0.5O2: 6% too high on 1 value (mark 10%). This met our marks.", "The tetragonal phase's energy over the monoclinic's at 0 K, against the heats of that change in hot HfO2 and ZrO2: 28% too high on 2 values (mark 30%); the change is 98% off. This missed our marks.", "Whether the dopants with which one lab found a high remanent polarisation (Y, La, Sr, Ba, Nd, Sm and Er) favour polar over monoclinic HfO2, at 6.25%, more than those with a low one (Al, Ga, In, Mg, Co and Ni): 42 of 42 pairs go the right way. This met our marks. The order within either group wasn't tested.", "Which way HfO2's phases move with more Y, Sr, Ba, Mg or Ce, against experiment: 5 of 6 go the right way. This met our marks. The wrong one is Mg's.", "Other dopants weren't checked, nor the effects of vacancies or strain.", "VASP's r²SCAN+rVV10 differs by 6% on 23 energies (of 36 meV per formula unit on average).", "In undoped crystals, on 33 energies (of 47 meV per formula unit on average), the differences from the RPA are 6% for r²SCAN+rVV10, 33% for r²SCAN, 13% for PBEsol, 35% for LDA and 50% for HSE06.", "A doped cell's stress-free phases are searched twice, the second time harder. So a lower form may remain.", "Another quasi-random arrangement of the dopants changed 84 energies between phases by 24% on average, and 28 meV per formula unit at most."], "doubts": ["Some of these results are doubtful; see the notes after them."], "energy_over_the_polar_phase_meV_per_formula_unit": {"monoclinic (P2₁/c)": {"r²SCAN+rVV10": -55.3, "PBEsol": -71.7, "LDA": -63.5, "HSE06": -81.6, "methods_agree_on_the_sign": "yes among these, but the polar phase isn't kept in r²SCAN"}, "antipolar orthorhombic (Pbca)": {"r²SCAN+rVV10": 35.1, "PBEsol": 31.3, "LDA": 20.6, "HSE06": 54.7, "methods_agree_on_the_sign": "yes among these, but the polar phase isn't kept in r²SCAN"}, "tetragonal (P4₂/nmc)": {"r²SCAN+rVV10": -15.2, "PBEsol": -17.2, "LDA": -15.0, "HSE06": -22.8, "methods_agree_on_the_sign": "yes among these, but the polar phase isn't kept in r²SCAN"}, "best-oriented polar": {"r²SCAN+rVV10": -11.0, "PBEsol": -9.8, "LDA": -9.5, "HSE06": -12.7, "methods_agree_on_the_sign": "yes among these, but the polar phase isn't kept in r²SCAN"}}, "lowest_of_these": {"r²SCAN+rVV10": "monoclinic", "PBEsol": "monoclinic", "LDA": "monoclinic", "HSE06": "monoclinic"}, "changes": {"from": "ZrO2 with Ge on 6.25% of the cation sites, as a (001) film at 0% biaxial strain", "the monoclinic (P2₁/c) phase's energy over that of the polar phase in the film's named orientation, in meV per formula unit": {"r²SCAN+rVV10": -44.8, "PBEsol": -41.1, "LDA": -40.3, "HSE06": -52.5, "methods_agree_on_the_sign": "yes among these, but the polar phase isn't kept in r²SCAN"}, "the antipolar orthorhombic (Pbca) phase's energy over that of the polar phase in the film's named orientation, in meV per formula unit": {"r²SCAN+rVV10": 14.3, "PBEsol": 12.6, "LDA": 9.7, "HSE06": 18.2, "methods_agree_on_the_sign": "yes among these, but the polar phase isn't kept in r²SCAN"}, "the tetragonal (P4₂/nmc) phase's energy over that of the polar phase in the film's named orientation, in meV per formula unit": {"r²SCAN+rVV10": -3.7, "PBEsol": -11.1, "LDA": 1.4, "HSE06": -14.5, "methods_agree_on_the_sign": "too close to tell among these, but the polar phase isn't kept in r²SCAN", "note": "The other case's record lists a doubt on this."}, "the best-oriented polar phase's energy over that of the polar phase in the film's named orientation, in meV per formula unit": {"r²SCAN+rVV10": -11.0, "PBEsol": -9.8, "LDA": -9.5, "HSE06": -12.7, "methods_agree_on_the_sign": "yes among these, but the polar phase isn't kept in r²SCAN"}, "the polar phase's gap, in eV": {"r²SCAN+rVV10": 0.07, "PBEsol": 0.07, "LDA": 0.07, "HSE06": 0.06, "methods_agree_on_the_sign": "yes among these, but the polar phase isn't kept in r²SCAN"}, "the polar phase's last filled and first empty levels, in eV": {"HSE06": [-0.05, 0.01]}}, "phases": {"polar orthorhombic (Pca2₁)": {"search": "PET-MAD relaxed 17 starts, of which 17 kept this phase, and r²SCAN+rVV10 refined 2.", "r²SCAN+rVV10": {"a_b_c_A": [5.402, 5.143, 5.012], "angles_deg": [90.6, 89.7, 90.0], "volume_per_cation_site_A3": 34.81, "by_element": {"Ge": {"coordination": 5.2, "bond_A": 1.901, "bader_charge_e": 2.51}, "Zr": {"coordination": 6.2, "bond_A": 2.138, "bader_charge_e": 2.69}, "O": {"coordination": 3.1, "bond_A": 2.118, "bader_charge_e": -1.34}}, "mean_anion_shifts_from_fluorite_A": {"tetragonal_along_a": 0.416, "polar_along_c": 0.202, "antipolar_along_c": 0.249}, "mean_stress_in_the_plane_GPa": 6.9, "rms_shift_from_the_pure_phase_A": 0.19}, "PBEsol": {"a_b_c_A": [5.385, 5.133, 4.999], "angles_deg": [90.6, 89.6, 90.0]}, "LDA": {"a_b_c_A": [5.333, 5.098, 4.955], "angles_deg": [90.7, 89.8, 90.0]}, "gap_eV": {"r²SCAN+rVV10": 4.37, "PBEsol": 3.74, "LDA": 3.75, "HSE06": 5.5}}, "monoclinic (P2₁/c)": {"search": "PET-MAD relaxed 18 starts, of which 18 kept this phase, and r²SCAN+rVV10 refined 2.", "r²SCAN+rVV10": {"a_b_c_A": [5.402, 5.143, 5.116], "angles_deg": [90.0, 98.8, 90.0], "volume_per_cation_site_A3": 35.11, "by_element": {"Ge": {"coordination": 5.3, "bond_A": 1.911, "bader_charge_e": 2.51}, "Zr": {"coordination": 6.5, "bond_A": 2.133, "bader_charge_e": 2.68}, "O": {"coordination": 3.2, "bond_A": 2.117, "bader_charge_e": -1.34}}, "mean_stress_in_the_plane_GPa": 1.5}, "r²SCAN": {"a_b_c_A": [5.425, 5.154, 5.13], "angles_deg": [90.0, 98.9, 90.0]}, "PBEsol": {"a_b_c_A": [5.385, 5.133, 5.111], "angles_deg": [90.0, 99.2, 90.0]}, "LDA": {"a_b_c_A": [5.333, 5.098, 5.073], "angles_deg": [90.0, 99.2, 90.0]}, "gap_eV": {"r²SCAN+rVV10": 4.12, "r²SCAN": 4.16, "PBEsol": 3.47, "LDA": 3.46, "HSE06": 5.22}, "last_filled_and_first_empty_levels'_shifts_from_the_polar_phase_eV": {"HSE06": [0.03, -0.25]}}, "antipolar orthorhombic (Pbca)": {"search": "PET-MAD relaxed 26 starts, of which 26 kept this phase, and r²SCAN+rVV10 refined 4.", "r²SCAN+rVV10": {"a_b_c_A": [5.402, 5.143, 4.927], "angles_deg": [89.5, 90.3, 90.0], "volume_per_cation_site_A3": 34.22, "by_element": {"Ge": {"coordination": 5.1, "bond_A": 1.918, "bader_charge_e": 2.46}, "Zr": {"coordination": 6.7, "bond_A": 2.162, "bader_charge_e": 2.69}, "O": {"coordination": 3.3, "bond_A": 2.139, "bader_charge_e": -1.34}}, "mean_stress_in_the_plane_GPa": 8.7}, "r²SCAN": {"a_b_c_A": [5.425, 5.154, 4.946], "angles_deg": [89.3, 90.3, 90.0]}, "PBEsol": {"a_b_c_A": [5.385, 5.133, 4.919], "angles_deg": [89.6, 90.3, 90.0]}, "LDA": {"a_b_c_A": [5.333, 5.098, 4.881], "angles_deg": [89.7, 90.3, 90.0]}, "gap_eV": {"r²SCAN+rVV10": 3.62, "r²SCAN": 3.64, "PBEsol": 3.01, "LDA": 3.03, "HSE06": 4.74}, "last_filled_and_first_empty_levels'_shifts_from_the_polar_phase_eV": {"HSE06": [0.19, -0.57]}}, "tetragonal (P4₂/nmc)": {"search": "PET-MAD relaxed 25 starts, of which 19 kept this phase, and r²SCAN+rVV10 refined 3.", "r²SCAN+rVV10": {"a_b_c_A": [5.402, 5.143, 5.041], "angles_deg": [90.0, 84.7, 90.0], "volume_per_cation_site_A3": 34.86, "by_element": {"Ge": {"coordination": 4.0, "bond_A": 1.79, "bader_charge_e": 2.5}, "Zr": {"coordination": 6.2, "bond_A": 2.134, "bader_charge_e": 2.69}, "O": {"coordination": 2.9, "bond_A": 2.1, "bader_charge_e": -1.34}}, "mean_stress_in_the_plane_GPa": 5.0, "rms_shift_from_the_pure_phase_A": 0.28, "share_of_Hf_and_Zr_with_eight_bonds_of_those_that_vacancies_allow": 0.07}, "r²SCAN": {"a_b_c_A": [5.425, 5.154, 5.068], "angles_deg": [89.9, 83.8, 90.0]}, "PBEsol": {"a_b_c_A": [5.385, 5.133, 5.046], "angles_deg": [90.0, 83.7, 90.0]}, "LDA": {"a_b_c_A": [5.333, 5.098, 4.992], "angles_deg": [90.0, 84.5, 90.0]}, "gap_eV": {"r²SCAN+rVV10": 4.57, "r²SCAN": 4.54, "PBEsol": 3.98, "LDA": 4.03, "HSE06": 5.73}, "last_filled_and_first_empty_levels'_shifts_from_the_polar_phase_eV": {"HSE06": [-0.07, 0.16]}}, "best-oriented polar": {"search": "PET-MAD relaxed 18 starts, of which 18 kept this phase, and r²SCAN+rVV10 refined 2.", "r²SCAN+rVV10": {"a_b_c_A": [5.402, 5.143, 4.986], "angles_deg": [90.7, 89.9, 90.0], "volume_per_cation_site_A3": 34.62, "by_element": {"Ge": {"coordination": 5.5, "bond_A": 1.916, "bader_charge_e": 2.52}, "Zr": {"coordination": 6.3, "bond_A": 2.136, "bader_charge_e": 2.69}, "O": {"coordination": 3.1, "bond_A": 2.117, "bader_charge_e": -1.34}}, "mean_stress_in_the_plane_GPa": 5.1}, "r²SCAN": {"a_b_c_A": [5.425, 5.154, 5.0], "angles_deg": [90.7, 89.9, 90.0]}, "PBEsol": {"a_b_c_A": [5.385, 5.133, 4.975], "angles_deg": [90.8, 90.0, 90.0]}, "LDA": {"a_b_c_A": [5.333, 5.098, 4.933], "angles_deg": [90.8, 90.0, 90.0]}, "gap_eV": {"r²SCAN+rVV10": 4.34, "r²SCAN": 4.38, "PBEsol": 3.71, "LDA": 3.71, "HSE06": 5.48}, "last_filled_and_first_empty_levels'_shifts_from_the_polar_phase_eV": {"HSE06": [-0.02, -0.04]}}, "non-polar orthorhombic (Pbcn)": {"not_found": "It wasn't found without stress, so it wasn't tried as a film."}}, "r²SCAN+rVV10_structure_of_the_polar_phase": {"cell_A": [[10.803, 0.0, 0.0], [0.0, 10.286, 0.0], [0.058, -0.104, 10.023]], "fractional_positions": {"Ge": "0.0259 0.9891 0.0048; 0.2224 0.4974 0.2637", "Zr": "0.0164 0.0075 0.4999; 0.9903 0.2333 0.2385; 0.9804 0.2384 0.7532; 0.0229 0.5047 0.0050; 0.0076 0.5013 0.5018; 0.9860 0.7475 0.2569; 0.9863 0.7460 0.7519; 0.2385 0.0099 0.2471; 0.2302 0.0032 0.7579; 0.2699 0.2613 0.0145; 0.2630 0.2413 0.5020; 0.2316 0.5077 0.7441; 0.2704 0.7382 0.0018; 0.2582 0.7380 0.4910; 0.5081 0.0071 0.0011; 0.5108 0.0078 0.4973; 0.4941 0.2515 0.2540; 0.4802 0.2456 0.7496; 0.5223 0.5126 0.9948; 0.5160 0.5025 0.4992; 0.4897 0.7453 0.2499; 0.4793 0.7432 0.7413; 0.7361 0.0051 0.2437; 0.7271 0.0087 0.7480; 0.7617 0.2492 0.9976; 0.7672 0.2409 0.4948; 0.7423 0.5053 0.2481; 0.7382 0.5124 0.7460; 0.7661 0.7511 0.9987; 0.7609 0.7470 0.5015", "O": "0.1493 0.1419 0.1241; 0.1112 0.1400 0.3761; 0.1403 0.1400 0.6315; 0.0737 0.1066 0.8762; 0.0818 0.3989 0.1754; 0.1842 0.4070 0.4188; 0.0694 0.4015 0.6683; 0.1788 0.3988 0.9133; 0.1706 0.6154 0.1310; 0.1017 0.6315 0.3734; 0.1360 0.6407 0.6249; 0.1093 0.6416 0.8811; 0.0695 0.9038 0.1612; 0.1729 0.8964 0.4081; 0.0687 0.9023 0.6666; 0.1760 0.9008 0.9290; 0.3979 0.1272 0.1278; 0.3589 0.1070 0.3768; 0.3885 0.1092 0.6267; 0.3400 0.1230 0.8787; 0.3239 0.3731 0.1826; 0.4324 0.3388 0.4294; 0.3194 0.3477 0.6708; 0.4322 0.3507 0.9256; 0.4177 0.6379 0.1025; 0.3426 0.6042 0.3495; 0.3862 0.6106 0.6095; 0.3584 0.6105 0.8636; 0.3259 0.8569 0.1652; 0.4249 0.8403 0.4232; 0.3126 0.8434 0.6679; 0.4238 0.8539 0.9093; 0.6479 0.1390 0.1214; 0.6101 0.1373 0.3709; 0.6375 0.1420 0.6206; 0.5903 0.1351 0.8723; 0.5789 0.4038 0.1661; 0.6791 0.3992 0.4162; 0.5692 0.4081 0.6738; 0.6848 0.4091 0.9165; 0.6579 0.6354 0.1209; 0.6049 0.6340 0.3705; 0.6385 0.6390 0.6200; 0.6091 0.6471 0.8695; 0.5715 0.9047 0.1689; 0.6762 0.9035 0.4179; 0.5666 0.9033 0.6664; 0.6781 0.9098 0.9242; 0.9073 0.0970 0.0990; 0.8616 0.1100 0.3603; 0.8895 0.1106 0.6143; 0.8303 0.1389 0.8511; 0.8299 0.3413 0.1702; 0.9317 0.3429 0.4143; 0.8225 0.3522 0.6621; 0.9333 0.3507 0.9227; 0.9066 0.6118 0.1285; 0.8542 0.6128 0.3770; 0.8895 0.6136 0.6258; 0.8594 0.6203 0.8751; 0.8205 0.8411 0.1774; 0.9263 0.8476 0.4251; 0.8174 0.8456 0.6762; 0.9319 0.8631 0.9255"}}, "notes_on_the_results": {"doubts": ["In r²SCAN, the polar phase relaxed to a structure nearer to the monoclinic phase. It ended 0.17 Å rms from the pure monoclinic phase, with 0 atoms over 0.7 Å from its sites, and 24% of the way to the Pbcn phase.", "The cell that is listed as tetragonal is so only on average. It has distorted with the cell's own period, and only 7% of the Hf and Zr that could have eight bonds keep them. An undistorted tetragonal phase would lie higher."]}, "run_times": ["one phase's search with PET-MAD, and its r²SCAN+rVV10 relaxations in our DFT code, 5 runs (96 atoms): 198 to 346 s each on 4 vCPUs (AMD EPYC).", "one phase's search with PET-MAD, and its r²SCAN+rVV10 relaxations in our DFT code, 5 runs (96 atoms): 180 to 361 s each on 8 vCPUs (AMD EPYC).", "tighter r²SCAN+rVV10 relaxations of the phases in our DFT code, 6 runs (96 atoms): 52 to 159 s each on 8 vCPUs (AMD EPYC, Intel Xeon).", "one phase's r²SCAN+rVV10 relaxations in our DFT code as a clamped film, with starts and steps from PET-MAD, 5 runs (96 atoms): 237 to 627 s each on 8 vCPUs (AMD EPYC, Intel Xeon).", "r²SCAN+rVV10 single points in our DFT code, with a search for lower electronic states and Bader charges (96 atoms): 1,369 s on 8 vCPUs (Intel Xeon).", "the phases, bands and saddle relaxed again in r²SCAN, in our DFT code, with steps from PET-MAD (96 atoms): 798 s on 8 vCPUs (Intel Xeon).", "tighter r²SCAN relaxations of the phases in our DFT code (96 atoms): 199 s on 8 vCPUs (Intel Xeon).", "r²SCAN single points in our DFT code, with a search for lower electronic states (96 atoms): 577 s on 8 vCPUs (Intel Xeon).", "the phases, bands and saddle relaxed again in PBEsol, in our DFT code, with steps from PET-MAD (96 atoms): 1,472 s on 8 vCPUs (Intel Xeon).", "tighter PBEsol relaxations of the phases in our DFT code (96 atoms): 311 s on 8 vCPUs (Intel Xeon).", "PBEsol single points in our DFT code, with a search for lower electronic states (96 atoms): 142 s on 8 vCPUs (Intel Xeon).", "the phases, bands and saddle relaxed again in LDA, in our DFT code, with steps from PET-MAD (96 atoms): 3,771 s on 8 vCPUs (Intel Xeon).", "tighter LDA relaxations of the phases in our DFT code (96 atoms): 115 s on 8 vCPUs (AMD EPYC).", "LDA single points in our DFT code, with a search for lower electronic states (96 atoms): 383 s on 8 vCPUs (Intel Xeon).", "HSE06 single points in our DFT code, with a search for lower electronic states (96 atoms): 4,814 s on 16 vCPUs (Intel Xeon).", "HSE06 single points in our DFT code, with a search for lower electronic states, 3 runs (96 atoms): 22 to 79 s each on one H100."]}